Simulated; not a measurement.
{"formula": "BaSnO3", "space_group": "Pm-3m", "property": "the elastic constants, and the bulk, shear and Young's moduli", "method": {"name": "small strains, starting from the crystal as relaxed in MS2", "program": "VASP 6.6.1", "run_in": "MS2", "as_run": ["VASP strained the relaxed crystal, in MS2."], "in_general": "The cell is strained slightly along each independent direction, its atoms are relaxed, and the elastic constants are read from the stresses, in the ground state's own method and magnetic order. The moduli are Hill's means for a dense polycrystal at 0 K. They say how a perfect crystal gives at first, and nothing of when it yields or breaks. Our DFT code, VASP or ABINIT gives the forces and stresses, and our own scripts fit the constants to them. Outside our DFT code they also relax the atoms, and they correct VASP's stress for its cutoff."}, "notes": ["VASP strained the relaxed crystal, in MS2."], "values": {"bulk_modulus_in_GPa": 144, "shear_modulus_in_GPa": 97, "Young's_modulus_in_GPa": 238}, "structure": {"cell": {"a": 4.146}, "sites": [["Ba", "1a", 0, 0, 0], ["Sn", "1b", 0.5, 0.5, 0.5], ["O", "3c", 0, 0.5, 0.5]], "relaxed_in": "MS2", "starting_structure": "a measured one from the Crystallography Open Database"}, "notes_on_the_results": {"notes": ["Elastic constants in GPa (atoms relaxed under strains of about 1%): C₁₁ = 277, C₁₂ = 77.5, C₄₄ = 95.1.", "A polycrystal, by Hill's mean: bulk modulus 144 GPa, shear modulus 96.9 GPa, Young's modulus 238 GPa, Poisson's ratio 0.23."]}, "run_times": {"this_calculation": ["The learned potential PET-OMat, finite-difference Hessian to precondition DFT's relaxation, 2 runs (5 atoms): 1 s each on 4 vCPUs (Intel Xeon).", "VASP, MS2 relaxation in a fixed cell for the elastic constants, 2 runs (5 atoms, 256 k-points, 1 step): 76 to 79 s each on 4 vCPUs (Intel Xeon).", "Together these used 10 vCPU-minutes."]}}